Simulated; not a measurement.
{"formula": "Hf6FeGa2", "space_group": "P-62m", "property": "surface energy and work function", "of": {"face": "(0 0 0 1)", "termination": "half a plane of Hf3Fe, with Hf3Ga2 at 1.67 Å beneath it as cut"}, "method": {"name": "r²SCAN on a slab", "program": "dft", "known_error": "In our r²SCAN tests on four faces of Fe and Ni, work functions were 0.25 to 1.0 eV too low, and Fe's mean surface energy matched measurement; other magnets' are untested."}, "notes": ["The slab was started in the crystal's magnetic order, and no other was tried at the face.", "The surface stress is rough: in our test on one face of a metal, it went from 0.8 to 1.9 N/m with the mesh and the thickness.", "The moments are sizes, for each element's outermost atoms, however deep those lie. Each is within a sphere whose radius is about 0.4 of its atom's shortest bond, so a change in that bond at the face changes the value by that alone.", "The cut leaves half of one plane on each side, and a face that ends in a whole plane can have very different values.", "The cut breaks 29.0 Hf–Hf (3.16 to 3.34 Å), 11.6 Hf–Ga (2.89 to 2.90 Å), 5.8 Hf–Fe (2.55 to 2.57 Å) and 3.9 Ga–Ga (3.34 Å) bonds per nm², for the two new faces together.", "The slab is bare and stoichiometric. A learned potential (PET-OMat) chose its cut and starting positions, from which r²SCAN relaxed it. A reconstruction may have been missed, and no other thickness was tried.", "The values leave out spin–orbit coupling.", "The remaining notes are on the crystal's structure and ground state.", "r²SCAN puts the magnetic metals Cr, Fe and Co too low in energy beside many of their compounds, so one that has been made can seem unstable, most of all where that element is among its competing phases.", "r²SCAN can give a metal moments that are too large, or that the real one lacks, and can choose the wrong order."], "caution": "The crystal's structure or ground state is in some doubt; see the notes after the results.", "values": {"surface_energy_J_per_m2": 2.1, "work_function_eV": 3.35, "tensile_surface_stress_averaged_over_directions_N_per_m": 1.5, "outer_atoms_move_out_from_slab_middle_A": {"Hf": -0.25, "Fe": -0.05}, "moment_within_spheres_of_topmost_atoms_μB": {"Fe": 2.34}, "their_moment_within_spheres_in_the_crystal_μB": {"Fe": 1.31}}, "structure": {"cell": {"a": 7.726, "c": 3.338}, "sites": [["Hf", "3f", 0.3972, 0, 0], ["Hf", "3g", 0.749, 0, 0.5], ["Fe", "1a", 0, 0, 0], ["Ga", "2d", "1/3", "2/3", 0.5]], "relaxed_in": "r²SCAN", "starting_structure": "a calculated one from the Materials Project", "slab": {"atoms": 72, "thickness_A": 13.4, "surface_cell": {"a": 7.71, "b": 13.4, "gamma": 90.0}}}, "ground_state": {"method": "r²SCAN", "program": "dft", "energy_above_hull_meV_per_atom": 33, "magnetic_order": "antiferromagnetic"}, "notes_on_the_results": {"notes": ["Another cut of this face gives 1.94 J/m², as the mean of its two sides.", "The remaining notes are on the crystal's structure and ground state.", "In its magnetic order, a distortion shifts atoms by up to 0.02 Å, which is averaged out in the structure that is given."]}, "run_times": {"this_property": ["The learned potential PET-OMat, first guess at the structure, which DFT may not use (18 atoms): 9 s on 4 vCPUs (AMD EPYC).", "The learned potential PET-OMat, screening and relaxations of candidate slabs, 3 runs (at most 96 atoms): from 28 s (1 face) to 90 s (7 faces) on 16 vCPUs (AMD EPYC), summing to 3.0 min.", "r²SCAN relaxation in a fixed cell, 4 runs (spin-polarised, cell with vacuum): from 97 s (18 atoms, 55 k-points, 4 steps) to 14 min (72 atoms, 15 k-points, 6 steps) on 16 vCPUs (AMD EPYC), summing to 27 min.", "r²SCAN single point, 5 runs (spin-polarised): from 2.1 min (18 atoms, 680 k-points) to 9.5 min (36 atoms, 85 k-points, cell with vacuum) on 16 vCPUs (AMD EPYC), summing to 19 min.", "r²SCAN single point, 2 runs (72 atoms, 40 k-points, spin-polarised, cell with vacuum): 6.4 to 13 min each on 32 vCPUs (AMD EPYC).", "Together these used 23 vCPU-hours.", "These runs were for 4 cuts of its faces together."]}}